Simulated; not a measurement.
{"formula": "Ca2Ni3RuP4", "space_group": "P-4m2", "property": "magnetic moments under pressure", "method": {"name": "r²SCAN, from cells of slightly less and more volume with the shape and atoms relaxed, at 0 K", "program": "dft", "known_error": "In our tests of r²SCAN on three strongly magnetic metals, the net moment's fall with pressure was within 12% of the measured one in two of them, but three times too small in YFe₂, and in 29 crystals whose d ln m/d ln V was 1 or more, another meta-GGA found no magnetic order in half, and typically differed by a factor of two in the rest."}, "caution": "The crystal's structure or ground state is in some doubt; see the notes after the results.", "structure": {"cell": {"a": 3.959, "c": 9.334}, "sites": [["Ca", "2g", 0, 0.5, 0.2621], ["Ni", "1a", 0, 0, 0], ["Ni", "2g", 0, 0.5, 0.6164], ["Ru", "1b", 0.5, 0.5, 0], ["P", "1c", 0.5, 0.5, 0.5], ["P", "1d", 0, 0, 0.5], ["P", "2g", 0, 0.5, 0.8627]], "relaxed_in": "r²SCAN", "starting_structure": "a calculated one from the Alexandria database"}, "values": {"log_moment_slope_with_log_volume": 10.3, "hydrostatic_bulk_modulus_GPa": 128}, "ground_state": {"method": "r²SCAN", "program": "dft", "energy_above_hull_meV_per_atom": 73, "magnetic_order": "antiferromagnetic", "kind_of_order_is_decided_in_this_method": false}, "notes_on_the_results": {"notes": ["With 2% less and more volume (steps of 0.02 in ln V), and the shape and atoms relaxed, in the same magnetic order, the pressure changes by +2.69 and −2.43 GPa, which is a bulk modulus of 128 GPa. Each 1% of volume changes a by 0.38% and c by 0.23%.", "The integral of the spin density's size, which is 0.06 μB per atom, changes by −21.19% when squeezed and by +20.14% when stretched, so d ln m/d ln V is 10.33.", "The remaining notes are on the crystal's structure and ground state.", "The magnetic order is undecided, since the lowest states are too close to rank with confidence. DFT often gives a metal weak moments that the real one lacks, so this one's may not be real."]}, "run_times": {"this_property": ["r²SCAN relaxation in a fixed cell, 5 runs (20 atoms, 324 k-points, spin-polarised): from 39 s (3 steps) to 50 s (5 steps) on 16 vCPUs (AMD EPYC), summing to 3.5 min."]}}